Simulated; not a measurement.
{"formula": "RuO2", "space_group": "P4_2/mnm", "property": "relaxed structure and ground state", "method": {"name": "PBE0", "program": "dft", "in_general": "The crystal is relaxed with density functional theory in a plane-wave PAW code, using PBE0, a hybrid functional with a quarter of exact exchange, with spin. DFT starts from a learned potential's guess (PET-MAD or PET-OMat) where that lies near the starting structure, and from the starting structure too where the guess goes far. A few collinear magnetic orders are tried wherever a moment survives, and the relaxation keeps the starting symmetry unless such an order lowers it. All this is at 0 K, for perfectly ordered crystals, without zero-point energy, spin–orbit coupling, a Hubbard U or long-range dispersion forces. Here r²SCAN relaxes each crystal first and searches its magnetic orders. PBE0 then relaxes it again on a coarser k-mesh, and its energy is corrected to the usual mesh by the change that r²SCAN shows between the two. In HSE06, where we tested it, that leaves an error of about 2 meV per atom in an insulator, and up to 20 in a metal. Where both functionals give a crystal no moments and a gap of over 0.15 eV, and r²SCAN shows that the coarser mesh displaces its structure, that is corrected in the same way."}, "caution": "Some of these results are doubtful; see the notes after them.", "structure": {"cell": {"a": 4.497, "c": 3.098}, "sites": [["Ru", "2a", 0, 0, 0], ["O", "4f", 0.3043, 0.3043, 0]], "relaxed_in": "PBE0", "starting_structure": "a measured one from the Crystallography Open Database", "before_relaxation": {"space_group": "P4_2/mnm", "cell": {"a": 4.492, "c": 3.107}, "sites": [["Ru", "2a", 0, 0, 0], ["O", "4f", 0.3058, 0.3058, 0]]}}, "values": {"volume_Å3_per_atom": 10.44, "density_g_per_cm3": 7.05, "formation_energy_eV_per_atom": -1.115, "band_gap_eV": 1.46, "least_direct_gap_eV": 1.5, "magnetic_order": "antiferromagnetic", "net_spin_moment_μB_per_formula_unit": 0.0, "largest_atomic_spin_moment_μB": 1.08}, "measured": ["Measured at an unlisted temperature: a = 4.492 Å and c = 3.107 Å (Baur and Khan, Acta Crystallographica B, 1971; COD 9007541). The relaxed volume is 0.1% smaller. In the measured cell, the relaxed fractional coordinates put every atom within 0.01 Å of its measured place."], "notes_on_the_results": {"notes": ["Relaxed RuO₂: space group P4_2/mnm, 6 atoms in the primitive cell, 10.44 Å³ per atom, 7.05 g/cm³", "Neighbours: Ru has 6 O (2 at 1.94 and 4 at 1.99 Å) [RuO₆ octahedron, angles 78 to 102°]. O has 3 Ru (1 at 1.94 and 2 at 1.99 Å). The shortest Ru–Ru distance is 3.10 Å.", "Formation energy: −1.115 eV per atom, from hcp Ru (space group P6_3/mmc) and O₂ molecules.", "Magnetism: antiferromagnetic, with no net moment. Spins are parallel out to 3.10 Å, and opposed in all of the Ru–Ru pairs at 3.54 Å and in none at 4.50 Å. The spins form alternating (100) layers, 2.2 Å apart. The moments within atomic spheres, whose radii are about 0.4 of each atom's shortest bond and so grow with it, are Ru ±1.08 μB. This order is the lowest that a search in r²SCAN found from eight collinear starts. PBE0 didn't give both parallel and opposed spins in states that can be compared, so no energy between orders is given. In r²SCAN itself, the best order with opposed spins lies 31 meV per Ru below parallel spins.", "PBE0 began from r²SCAN's result, and ran on a coarser k-mesh. r²SCAN makes this crystal a metal, unlike PBE0, so it can't correct the energy for that mesh, which may leave it off by a few meV per atom.", "r²SCAN had relaxed the crystal to 10.48 Å³ per atom.", "Band gap (PBE0): 1.46 eV, indirect, from a point near k = (0.4, 0.4, 0) to Γ. The least direct gap is 1.50 eV, at a point near k = (0.4, 0.4, 0). Here k is in the reciprocal axes of the conventional cell. On this structure r²SCAN has no gap."]}, "run_times": {"this_calculation": ["r²SCAN single point, 21 runs: from 3 s (6 atoms, 300 k-points, light settings) to 2.2 min (12 atoms, 160 k-points, spin-polarised, light settings) on 4 vCPUs, summing to 11 min.", "r²SCAN relaxation (6 atoms, 588 k-points, 6 steps): 14 s on 4 vCPUs (AMD EPYC).", "r²SCAN relaxation, 2 runs (6 atoms, 5 steps): 11 s (1,408 k-points) and 23 s (588 k-points, spin-polarised) on 16 vCPUs.", "r²SCAN+U single point, 22 runs: from 2 s (6 atoms, 180 k-points, light settings) to 54 s (6 atoms, 144 k-points, spin-polarised) on 4 vCPUs, summing to 4.4 min.", "r²SCAN+U single point (24 atoms, 64 k-points, spin-polarised, light settings): 6 s on 16 vCPUs (AMD EPYC).", "r²SCAN+U search for the lowest filling of the orbitals, 2 runs (6 atoms, 54 k-points, spin-polarised, light settings): 3 to 73 s each on 4 vCPUs.", "PBE0 single point, 11 runs (6 atoms, 250 k-points): from 15 s to 5.6 min (spin-polarised) on 16 vCPUs, summing to 25 min.", "PBEsol+U single point, 17 runs (6 atoms, 54 k-points, spin-polarised): 2 to 25 s each on 4 vCPUs, summing to 1.8 min.", "PBEsol+U search for the lowest filling of the orbitals, 3 runs (6 atoms, 54 k-points, spin-polarised, light settings): 8 s to 2.0 min each on 4 vCPUs, summing to 2.3 min.", "PBE0 relaxation, 2 runs (6 atoms, 250 k-points, spin-polarised, 4 steps): 4.3 to 4.8 min each on 16 vCPUs (AMD EPYC).", "r²SCAN single point with band energies (6 atoms, 1,408 k-points, bands at 527 k-points, spin-polarised): 20 s on 16 vCPUs (AMD EPYC).", "PBE0 single point with band energies (6 atoms, 250 k-points, bands at 6 k-points, spin-polarised): 4.0 min on 16 vCPUs (AMD EPYC).", "Together these used 12 vCPU-hours."]}}